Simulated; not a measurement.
{"formula": "SiC", "space_group": "F-43m", "property": "an insulator's onset of absorption, refractive index and limiting solar efficiency", "method": {"name": "an absorption spectrum, starting from the crystal as relaxed in r²SCAN", "program": "dft", "settings": {"gap": "G0W0", "wavelength": 589, "thickness": 500}, "run_in": "r²SCAN", "by_quantity": ["optical gap: r²SCAN with independent particles and G₀W₀'s gap, where absorption reaches 1 per μm; by direct transitions alone, 3.44 eV above the indirect gap", "band gap: G₀W₀ from r²SCAN", "birefringence: r²SCAN with independent particles and G₀W₀'s gap, at 589 nm; in size", "birefringence: r²SCAN with independent particles and G₀W₀'s gap, at long wavelengths; in size", "electronic permittivity: r²SCAN with independent particles and G₀W₀'s gap", "refractive index: r²SCAN with independent particles and G₀W₀'s gap, at 589 nm", "refractive index: r²SCAN with independent particles and G₀W₀'s gap, at long wavelengths"], "in_general": "Direct transitions are summed as independent particles, usually on r²SCAN's bands, and all are moved by one shift, to the chosen method's least direct gap. Excitons, local fields, phonons and spin–orbit coupling are left out. Abbe numbers are typically a quarter too high, and absorption near the edge is often only half the measured. The DFT code gives the shifted dielectric function and the gap's transitions, from few k-points, since it interpolates by k·p theory. Our own scripts work out the absorption, indices, Kane energy and a film's limiting efficiency under NREL's ASTM G173 spectrum.", "caveats": ["A shift to G₀W₀'s gap, with no excitons to draw the absorption back down, tends to make the index and its dispersion too low, most where the gap is wide."]}, "notes": ["A shift to G₀W₀'s gap, with no excitons to draw the absorption back down, tends to make the index and its dispersion too low, most where the gap is wide. Our tests of the index and the Abbe number were with HSE06's gap."], "structure": {"cell": {"a": 4.356}, "sites": [["Si", "4a", 0, 0, 0], ["C", "4c", 0.25, 0.25, 0.25]], "relaxed_in": "r²SCAN", "starting_structure": "a measured one from the Crystallography Open Database"}, "values": {"photon_energy_at_which_absorption_reaches_1_per_μm_in_eV": "6.01 (by direct transitions alone, 3.44 eV above the indirect gap)", "height_of_the_onset_of_absorption_above_the_band_gap_in_eV": 3.44, "Kane_energy_of_the_transition_across_the_least_direct_gap_in_eV": 12.39, "spread_of_the_onset_of_absorption_between_polarisations_in_eV": 0, "absorption_coefficient_at_589_nm_in_per_μm": 0, "limiting_solar_efficiency_of_a_film_500_nm_thick_in_%": 0, "refractive_index_at_589_nm": 2.5, "refractive_index_at_589_nm_if_that_lies_below_the_direct_gap": 2.5, "long-wave_refractive_index_by_independent_particles": 2.44, "electronic_permittivity_by_independent_particles": 5.96, "birefringence_at_589_nm": 0, "birefringence_at_589_nm_if_that_lies_below_the_direct_gap": 0, "long-wave_birefringence_by_independent_particles": 0, "Abbe_number": 36.2, "band_gap_by_G₀W₀_to_which_the_spectrum_is_moved_in_eV": 2.57}, "notes_on_the_results": {"notes": ["Optical spectrum by independent particles, in the DFT code with r²SCAN, without excitons, local fields, phonons or spin–orbit coupling. Every transition is moved up by 0.96 eV, which makes the least direct gap the same as in G₀W₀ from r²SCAN, 6.01 eV. The band gap in G₀W₀ from r²SCAN is 2.57 eV, and without phonons nothing is absorbed between the two.", "The transition across r²SCAN's least direct gap, at X, is allowed: its Kane energy 2|p|²/m is 12.39 eV, as a mean over polarisations. That is summed over the 2 transitions within about 0.03 eV of the lowest.", "Averaged over polarisations, absorption reaches 1 per μm (10⁴ cm⁻¹) at 6.01 eV, which is 3.44 eV above the band gap of 2.57 eV, and 10 per μm at 6.10 eV. At 589 nm (2.10 eV) there is none.", "Up to 13 eV, the mean ε₂ has peaks of 25 at 8.4 eV and 16 at 9.8 eV.", "With the ions held, the mean permittivity is 5.96 in the static limit, for a long-wave index of 2.44. At 589 nm the refractive index is 2.50. The index rises by 0.0414 from 656 to 486 nm, for an Abbe number of 36.2.", "Sunlight (AM1.5G) offers 5.4 mA/cm² above the band gap of 2.57 eV, of which a film 500 nm thick on a mirror, with no reflection at its front, absorbs 0.0 by direct transitions. With only the radiative loss of a perfect absorber with that gap, the film's efficiency would be 0.0%."]}, "run_times": {"this_calculation": ["G₀W₀@r²SCAN quasiparticle energies with their ground state, 6 runs (2 atoms): from 1 s (16 k-points, 51 bands, 100 eV screening cutoff) to 17 s (8×8×8 k-mesh, 51 bands, 100 eV screening cutoff) on 4 vCPUs (Intel Xeon), summing to 51 s.", "r²SCAN single point with band energies (2 atoms, 432 k-points, bands at 25 k-points): 1 s on 4 vCPUs (Intel Xeon).", "r²SCAN single point with independent-particle optics, 2 runs (2 atoms, 9×9×9 k-mesh): 1 s (1 k-point for the optics, 5 empty bands) and 2 s (6 empty bands) on 4 vCPUs (Intel Xeon).", "Together these used 3.7 vCPU-minutes."]}}